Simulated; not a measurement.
{"property": "capture of carriers at a defect's level", "host": "wurtzite GaN", "formula": "GaN", "space_group": "P6_3mc", "defect": "an interstitial F next to an interstitial F", "symbol": "F_i–F_i", "level": "(0/-1)", "series": ["Capture at the levels of F_i–F_i in wurtzite GaN", "Capture at the (0/-1) level of F_i in wurtzite GaN, alone and with a neighbouring defect"], "method": "Every value is calculated by DFT, and not measured, in our plane-wave PAW DFT code. Each is under its method's name: the screened hybrid HSE06; DD-r²SCAN, which is r²SCAN with a share of 1/ε∞ = 0.184 of unscreened exact exchange; the middle-range hybrid HISS; or plain r²SCAN, whose gap is too narrow. The cell has 156 sites, on r²SCAN's lattice, with one mean-value k-point and smooth cutoffs centred on 510 eV (HSE06 and HISS) and 570 eV (DD-r²SCAN and r²SCAN). Each charge's start came from a search of many sites, shapes and spins in r²SCAN and HSE06, on an earlier build. HSE06 relaxed those starts. To find two states that a downhill path joins, one charge's structure is then given the other charge and relaxed. Each method relaxed both states at those spins, and followed each along the line through the minima, with closed shells kept unpolarised. Lower electronic states were searched for at both minima's structures, and not at the other points. The points take a looser SCF tolerance than the default, which moved a test's energy by under 0.2 meV. Where the carrier leaves its orbital on the defect, the difference of the two curves is extended as a straight line. Levels have Kumagai and Oba's correction (Phys. Rev. B 89, 195205), and count from that method's own band edges. The ions beyond the cell are added, as a second vibration that a point charge displaces, to the relaxation energies, Huang–Rhys factors, light, barriers and cross-sections. Cross-sections follow Alkauskas, Yan and Van de Walle (Phys. Rev. B 90, 075202), on each method's anharmonic curves. All take HSE06's electron–phonon coupling with the bands within 26 meV of the edge, uncorrected for the cell's charge, and a point charge's Sommerfeld factor at HSE06's harmonic mean mass. That analysis is by our own code. There is no spin–orbit coupling, dispersion term, vibrational entropy or narrowing of the gap by vibrations.", "lab_check": {"result": "This kind missed most of the marks that were set before it was compared with measurements. Only its levels passed. The figures are HSE06's, mostly for Si, Ge and GaN, and no gate oxide or silicon nitride was checked.", "levels": "Passed in HSE06 and DD-r²SCAN, and missed in the other two. 55 of 57 were found, and missed by 0.13 eV on average (10% of the gap), and by up to 0.67. DD-r²SCAN's missed by 0.13, HISS's by 0.18 and r²SCAN's by 0.28. Differences within a host missed by 0.14 eV, which is 90% of their mean size, though those over 0.2 eV had the right sign in 93% of pairs. The only three in oxides (Ga₂O₃ and ZnO) were all about 0.4 eV too shallow (34 to 71% of their depth). HSE06's gaps of GaN and AlN are 8% too narrow, and the other hybrids' 5 to 16% too wide. Oxides' gaps may be further off.", "relaxation_energies": "Missed. 20 were too large by 0.17 eV on average (53% of the measured mean), as an offset and not a factor, and the other hybrids' were larger still. In GaN about 0.07 eV of that comes from how the measured ones are defined. Changes within a host were good to 28%, and those over 0.1 eV had the right sign in 96% of pairs. Ten phonon energies were 37% too low, largely as they leave out the ions beyond the cell.", "light": "Missed. All 16 energies were too low, by 0.45 eV on average (17%; DD-r²SCAN's missed by 12% and HISS's by 11%) and by up to 1.3 in ZnO, though changes over 0.2 eV within a host all had the right sign. Ten widths in GaN were within 11% on average, but their order was unreliable.", "cross_sections": "Missed badly. 30 of 44 got a value. The 16 that release under three times their relaxation energy were off by a median factor of 10, and by up to 10⁵. The other 14 were off by a median factor of about 6,000, and by up to 10¹⁰ or more, nearly all too low, as were all 7 at attractive centres.", "barriers": "Missed. The cross-sections' own had a value for only 11, which missed by 0.02 eV on average, or as much as their size. Of the 16 classical barriers on the curves, 8 were under 0.1 eV, and the rest were 0.12 to 2.3 eV. So a high barrier or a small cross-section here doesn't show that the real capture is slow."}, "known_error": "A random sample, of 69 levels of 25 defects, was repeated in HSE06 in a cell about twice as large, at one k-point. In gaps over 2 eV the levels moved by 0.3% of the gap on average, the relaxation energies by 1.5% of their mean and the barriers by 5% of theirs. In narrower gaps those were 1.3%, 7% and 27%, the last mostly in a few cases. Cross-sections typically moved under twofold, but at worst by over 10⁵ (in Ge). By the later, fuller set of those repeats, about one in nine distances between the minima, and one in seven Huang–Rhys factors, moved by 10% or more. Searching 26 crossings in all coordinates changed their barriers by about 20% of their mean, and lowered 5 by over 0.1 eV. In a small cell, VASP's HSE06 repeated 172 sums of the two relaxation energies to 0.3% of their mean in the wider gaps, and to 0.5% in the narrower. In one more it ended in another electronic state, and was 55% higher. A barrier that rests on an extended curve is rough. Searching 61 defects again, with three times the random moves, found a lower state at 7 of their 183 stable charges (4%).", "definitions": "Q is the mass-weighted distance along the straight line from the higher charge's minimum (x = 0) to the lower's (x = 1). A charge's relaxation energy is its energy at the other's structure above its own minimum. Its phonon energy is from the cell's curvature along Q about that minimum, and its Huang–Rhys factor counts the phonons in its relaxation. A barrier on the curves is the least classical energy at which the two states meet, with the carrier at its band's edge. Tunnelling or a crossing off the line can make a real activation energy far lower, and a repulsive centre's field adds to it. Marcus's is (released − λ)²/4λ, for the mean relaxation energy λ, where the two are within twofold. A capture is inverted if it releases more than the final charge's relaxation energy. Light's energies are vertical ones, between the level and that band's edge. They're given where they lie in the gap and both charges keep the carrier on the defect, and don't show that it glows. A width is at half height, for a Gaussian. It takes one vibration along the line for all those in the cell, and so is narrower than they would give wherever soft and stiff ones both take part. A cross-section is for direct capture by many phonons alone, into one final structure, and is the coefficient over √(3kT/m), with the density-of-states mass. It leaves out capture through excited or hydrogen-like states, other vibrations, Auger capture and light, so a real one can be far larger. The carrier is taken to be in its band, though many oxides trap holes by themselves. A host's atom between the sites, with an empty site beside it, has sometimes just swung aside by about 1 Å, with its bonds whole. A small v is a vacancy.", "notes_with_values_in_HSE06_unless_they_name_another_method": ["Some of these results are doubtful; see the notes after them."], "band_gap_eV": {"HSE06": 3.21, "DD-r²SCAN": 3.69, "HISS": 4.06, "r²SCAN": 2.36}, "level_above_valence_band_eV": {"HSE06": 1.4, "DD-r²SCAN": 1.44, "HISS": 1.92, "r²SCAN": 0.59}, "distance_between_the_minima_u½Å": {"HSE06": 10.83, "DD-r²SCAN": 11.07, "HISS": 11.26, "r²SCAN": 10.66}, "longest_move_of_an_atom_Å": {"HSE06": 1.6, "DD-r²SCAN": 1.62, "HISS": 1.65, "r²SCAN": 1.58}, "part_of_each_relaxation_energy_from_ions_beyond_the_cell_eV": 0.14, "states": [{"charge": 0, "net_spin_μB": 0, "structure_in_HSE06": "One F lies between the sites, with 2 Ga at 1.88 to 2.04 Å and 1 F at 2.17 Å. One F lies between the sites, with 2 Ga at 1.84 to 1.91 Å and 1 F at 2.17 Å. One N lies 0.98 Å from a 4-fold site of N, with 1 N at 1.47 Å and 2 Ga at 1.81 Å. A 4-fold site of N is empty, 1.28 Å from the F, 1.02 Å from the F and 2.26 Å from the N. Of the host's other atoms, these have drawn apart: Ga–N from 1.95 to 2.78 Å.", "relaxation_is_a_rough_one_from_an_extended_curve_in": "r²SCAN", "relaxation_energy_eV": {"HSE06": 1.8, "DD-r²SCAN": 1.8, "HISS": 2.45, "r²SCAN": 1.11}, "phonon_energy_meV": {"HSE06": 40, "DD-r²SCAN": 39, "HISS": 42, "r²SCAN": 37}, "Huang_Rhys_factor": {"HSE06": 43.0, "DD-r²SCAN": 44.0, "HISS": 56.0, "r²SCAN": 27.0}}, {"charge": -1, "net_spin_μB": 1, "structure_in_HSE06": "One F lies between the sites, with 5 Ga at 1.91 to 2.45 Å, 4 N at 2.28 to 2.44 Å and 1 F at 2.42 Å. One F lies between the sites, with 5 Ga at 1.91 to 2.46 Å, 4 N at 2.28 to 2.43 Å and 1 F at 2.42 Å. Those two atoms are 2.42 Å apart. Of the host's other atoms, these have drawn apart: Ga–N from 1.95 to 3.15 Å.", "relaxation_is_a_rough_one_from_an_extended_curve_in": "HSE06, DD-r²SCAN, HISS and r²SCAN", "relaxation_energy_eV": {"HSE06": 6.32, "DD-r²SCAN": 6.68, "HISS": 7.07, "r²SCAN": 5.49}, "phonon_energy_meV": {"HSE06": 42, "DD-r²SCAN": 42, "HISS": 43, "r²SCAN": 41}, "Huang_Rhys_factor": {"HSE06": 150.0, "DD-r²SCAN": 160.0, "HISS": 160.0, "r²SCAN": 130.0}}], "electron_capture": {"reaction": "F_i–F_i(0) + e⁻ → F_i–F_i(-1)", "centre": "neutral", "energy_released_eV": {"HSE06": 1.82, "DD-r²SCAN": 2.25, "HISS": 2.14, "r²SCAN": 1.78}, "no_cross_section": "No usable electron–phonon coupling was obtained."}, "hole_capture": {"reaction": "F_i–F_i(-1) + h⁺ → F_i–F_i(0)", "centre": "attractive", "energy_released_eV": {"HSE06": 1.4, "DD-r²SCAN": 1.44, "HISS": 1.92, "r²SCAN": 0.59}, "barrier_rests_on_an_extended_curve_in": "r²SCAN", "no_cross_section": "No usable electron–phonon coupling was obtained."}, "agreement_between_methods": {"the_level_lies": {"in the gap's lower half": "HSE06, DD-r²SCAN, HISS and r²SCAN"}, "the_lower_barrier_on_the_curves_is": {"the hole's": "HSE06, DD-r²SCAN, HISS and r²SCAN"}, "the_electron's_capture_is": {"not inverted": "HSE06, DD-r²SCAN, HISS and r²SCAN"}, "the_hole's_capture_is": {"not inverted": "HSE06, DD-r²SCAN, HISS and r²SCAN"}, "range_of_λ_among_the_hybrids_as_percent_of_its_mean": 16}, "atoms_in_HSE06": {"orbital_that_takes_the_carrier": "By Löwdin's projections at x = 0.5 and one k-point, which can make like atoms differ, it has 44% on N1 (mostly p) and 32% on N2 (mostly p), and 2% on the half of the atoms that is furthest from the defect.", "bonds_and_near_distances_that_change_most_Å_from_0_to_-1": ["N1–N2 1.473 → 2.691", "Ga3–N1 3.112 → 1.904", "Ga5–N1 3.034 → 1.957", "Ga6–F2 3.284 → 2.207", "Ga4–F2 2.868 → 1.913", "Ga2–N2 2.783 → 1.969"], "columns": "atom | place at x = 0, in Å from the defect's middle | move to x = 1, in Å | moments at x = 0 and 1, in μB | Bader charges likewise", "nearest_atoms": ["F1 | -0.64 0.49 -1.13 | -0.38 0.02 -0.30 | 0.00 0.04 | -0.83 -0.84", "F2 | 0.27 -1.15 -0.05 | -0.07 -0.43 -1.39 | 0.00 0.04 | -0.81 -0.84", "N1 | 0.20 0.86 1.59 | 0.03 -1.03 -1.23 | 0.00 0.71 | -1.17 -1.22", "N2 | 0.17 2.22 2.17 | -0.01 -0.52 0.13 | 0.00 0.04 | -1.21 -1.68", "Ga1 | 0.11 1.92 0.12 | 0.03 -0.18 0.21 | 0.00 0.02 | 1.77 1.71", "Ga2 | 0.18 -0.50 2.78 | -0.02 0.30 0.04 | 0.00 0.02 | 1.71 1.70", "Ga3 | 2.04 -1.34 0.40 | -0.21 0.15 -0.07 | 0.00 0.02 | 1.76 1.71", "Ga4 | 0.12 -0.13 -2.73 | -0.01 -0.10 -0.06 | 0.00 0.00 | 1.77 1.83", "N3 | -1.52 2.72 -0.45 | 0.08 -0.07 0.09 | 0.00 0.00 | -1.67 -1.66", "N4 | 0.19 1.74 -3.13 | 0.04 -0.04 -0.01 | 0.00 0.00 | -1.68 -1.68", "N5 | 1.85 -3.08 -0.40 | -0.02 0.07 0.05 | 0.00 0.00 | -1.68 -1.66", "N6 | 1.89 -1.30 2.28 | -0.08 0.15 0.02 | 0.00 0.04 | -1.69 -1.68", "Ga6 | 1.76 -2.97 -2.34 | -0.03 0.08 0.01 | 0.00 0.00 | 1.70 1.74"]}, "curves_in_HSE06": {"columns": "x | Q in u½Å | the cell's energy in eV above its own minimum, of F_i–F_i(0) | of F_i–F_i(-1). Brackets mark a point that the curve leaves out, as one charge's electrons are changing their state there or before it, and a dash one that wasn't obtained.", "points": ["-0.29 | -3.15 | 2.598 | (5.186)", "-0.22 | -2.38 | 1.414 | (4.007)", "-0.15 | -1.63 | 0.622 | (3.218)", "-0.09 | -0.97 | 0.207 | (2.806)", "0.00 | 0.00 | 0.000 | (2.603)", "0.10 | 1.08 | 0.191 | (2.797)", "0.20 | 2.17 | 0.632 | (3.239)", "0.30 | 3.25 | 1.154 | (3.749)", "0.40 | 4.33 | 1.632 | 3.759", "0.50 | 5.41 | 1.980 | 3.100", "0.60 | 6.50 | 2.143 | 2.379", "0.70 | 7.58 | 2.093 | 1.616", "0.80 | 8.66 | 1.874 | 0.850", "0.90 | 9.74 | 1.656 | 0.241", "1.00 | 10.83 | 1.657 | 0.000", "1.08 | 11.67 | 1.933 | 0.168", "1.15 | 12.42 | 2.426 | 0.608", "1.22 | 13.22 | (3.245) | 1.402", "1.30 | 14.06 | (4.436) | 2.593"]}, "host_crystal": {"primitive_cell_Å": ["3.1839 0.0000 0.0000", "-1.5920 2.7574 0.0000", "0.0000 0.0000 5.1846"], "supercell_matrix": [[3, -1, 1], [-2, -3, 2], [1, -2, -2]], "nearest_image_Å": 12.6, "means_over_directions_in_r²SCAN": {"optical_permittivity": 5.43, "static_permittivity": 9.95, "mean_longitudinal_optical_phonon_meV": 91}, "masses_of_one_band_and_valley_in_HSE06": {"electron": {"density_of_states": 0.2, "harmonic_mean": 0.2}, "hole": {"density_of_states": 1.4, "harmonic_mean": 0.51}}}, "notes_on_the_results": {"notes_with_values_in_HSE06_unless_they_name_another_method": ["This F_i–F_i(0) lies 0.05 eV above the lowest that was found at that charge. The level between the two charges' lowest states is at 1.45 eV from the valence band's edge.", "F_i–F_i(0) is never the lowest charge (a negative U), by at least 0.30 eV: +1 and -1 are equal at 1.74 eV from the valence band's edge.", "At the other charge's structure F_i–F_i(0) has a lower electronic state than the one whose values are given: by 0.38 eV in HSE06 (net spin 2 μB), 0.54 eV in DD-r²SCAN (net spin 2 μB) and 0.49 eV in HISS (net spin 2 μB).", "When the lowest F_i–F_i(0) was given an electron, a carrier stayed spread over the cell as it relaxed.", "In HSE06, DD-r²SCAN, HISS and r²SCAN a curve has a hump between the minima, so the straight line is a poor path, and its barriers, phonon energies and cross-sections may be far off."]}, "run_times": ["HSE06 relaxation and search for lower electronic states in our DFT code, 4 runs (158 atoms): 23 to 31 s each on one H100.", "HSE06 in our DFT code: both charges' relaxations, the points of both curves, and the searches for lower electronic states (158 atoms): 240 s on one H100.", "HSE06 relaxation of the perfect supercell, and band edges in the primitive cell, in our DFT code (156 atoms): 16 s on one H200.", "DD-r²SCAN in our DFT code: both charges' relaxations, the points of both curves, and the searches for lower electronic states (158 atoms): 312 s on one H100.", "DD-r²SCAN relaxation of the perfect supercell, and band edges in the primitive cell, in our DFT code (156 atoms): 23 s on one H200.", "HISS in our DFT code: both charges' relaxations, the points of both curves, and the searches for lower electronic states (158 atoms): 344 s on one H100.", "HISS relaxation of the perfect supercell, and band edges in the primitive cell, in our DFT code (156 atoms): 27 s on one H200.", "r²SCAN in our DFT code: both charges' relaxations, the points of both curves, and the searches for lower electronic states (158 atoms): 1,133 s on 32 vCPUs (Intel Xeon 6975P-C).", "r²SCAN relaxation of the perfect supercell, and band edges in the primitive cell, in our DFT code (156 atoms): 24 s on 32 vCPUs (AMD EPYC)."]}